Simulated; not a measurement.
{"formula": "RbNaTcO4", "space_group": "I-4", "property": "relaxed structure and formation energy", "method": {"name": "r²SCAN", "program": "dft", "known_error": "On oxides and halides in our tests, it missed measured formation enthalpies by 0.07 eV per atom and volumes by 1% on average. Its competing phases and elements may have used any of our builds. Put on one zero, their energies agreed within 0.13 meV per atom in nine of ten, but about one magnetic run in fifty ended in another state."}, "notes": ["A learned potential took the relaxation's first steps, and DFT finished it. No distortion of lower symmetry was looked for, except any that an order of spins or orbitals brings, so the crystal may be unstable against one.", "The hull is built from a list of measured and predicted phases of these elements, in the same method. Most of those were relaxed by a learned potential and then loosely by DFT, which in a few left the potential's cell as it was.", "In our tests the cohesive energies of 22 transition metals missed by 0.4 eV per atom on average, and a compound carries its elements' errors in proportion.", "The density takes Tc's mass number as 98.", "The formation energy is relative to bcc Rb, bcc Na, hcp Tc and O₂ molecules.", "Our list of phases has no other structure of this formula, so none was compared.", "Technetium has no stable isotope, so this crystal is radioactive.", "r²SCAN can choose the wrong magnetic order, or give one to a crystal that really has none."], "caution": "Some of these results are doubtful; see the notes after them.", "structure": {"cell": {"a": 6.107, "c": 8.828}, "sites": [["Rb", "2a", 0, 0, 0], ["Na", "2b", 0, 0, 0.5], ["Tc", "2c", 0, 0.5, 0.25], ["O", "8g", 0.1185, 0.3007, 0.3698]], "relaxed_in": "r²SCAN", "before_relaxation": {"source": "a calculated one from the Alexandria database", "space_group": "I-4", "cell": {"a": 6.2, "c": 8.841}, "sites": [["Rb", "2a", 0, 0, 0], ["Na", "2b", 0, 0, 0.5], ["Tc", "2c", 0, 0.5, 0.25], ["O", "8g", 0.1227, 0.2983, 0.3672]]}}, "values": {"formation_energy_eV_per_atom": -1.749, "energy_above_hull_meV_per_atom": 88, "cohesive_energy_eV_per_atom": 4.53, "band_gap_eV": 0.22, "gap_is_direct": false, "least_direct_gap_eV": 0.4, "density_g_per_cm3": 2.73, "volume_Å3_per_atom": 23.52, "magnetic_order": "ferromagnetic", "kind_of_order_is_decided_in_this_method": false, "net_moment_μB_per_formula_unit": 1.0, "dimensions_of_bonding": 3, "is_polar": false, "nearest_neighbours_Å": {"Tc–O": 1.77, "Na–O": 2.28, "Rb–O": 2.87}, "neighbours": {"Rb": "4 O at 2.87 Å [RbO₄, with angles of 99 and 133°]", "Na": "4 O at 2.28 Å [NaO₄ tetrahedron, angles 105 to 120°]", "Tc": "4 O at 1.77 Å [TcO₄ tetrahedron]", "O": "1 Tc at 1.77 Å, 1 Na at 2.28 Å and 1 Rb at 2.87 Å"}, "shortest_distances_of_other_pairs_Å": {"Rb–Tc": 3.77, "Na–Tc": 3.77}, "lowest_mixture_of_other_formulas": [{"formula": "Rb3Tc2O8", "space_group": "R-3m", "share_of_atoms": 0.619, "formation_energy_eV_per_atom": -1.867, "structure_is_from": "Alexandria"}, {"formula": "Na4TcO5", "space_group": "P-1", "share_of_atoms": 0.238, "formation_energy_eV_per_atom": -1.772, "structure_is_by_analogy": true}, {"formula": "Na2TcO3", "space_group": "C2/m", "share_of_atoms": 0.143, "formation_energy_eV_per_atom": -1.815, "structure_is_by_analogy": true}], "energy_above_that_mixture_meV_per_atom": 88}, "notes_on_the_results": {"notes": ["Another state ties with parallel spins, which are shown by convention.", "The lowest orders that were compared lie within 1 meV per magnetic atom of each other, so in this method the crystal would order only below about 10 K, if at all, unless other pairs of spins couple more strongly.", "Through its 4 O, Na shares corners with 4 Tc. Through its 4 O, Tc shares corners with 4 Na. That count leaves out Rb.", "The magnetic order is undecided, since the lowest states are too close to rank with confidence.", "The gap depends on the order: in r²SCAN and on the same k-points, another state, with opposed spins and no net moment, has a gap that is 0.14 eV wider.", "The band gap is indirect, from the zone-boundary point k = (0.5, 0.5, 0) to the zone-boundary point k = (0, 0, 1). Both edges of the gap belong to the majority spin. The least direct gap within one spin lies at the zone-boundary point k = (0, 0, 1). Here k is in the reciprocal axes of the conventional cell.", "Without a U, the gap in r²SCAN of a compound with moments on an open d shell can be several times too narrow."]}, "run_times": {"relaxation_and_ground_state": ["The learned potential PET-MAD, first guess at the structure, which DFT may not use (7 atoms): 15 s on 4 vCPUs (AMD EPYC).", "r²SCAN single point, 8 runs: from 10 s (7 atoms, 4×4×4 k-mesh, light settings) to 32 s (14 atoms, 32 k-points, spin-polarised, light settings) on 4 vCPUs (Intel Xeon), summing to 2.8 min.", "r²SCAN single point (14 atoms, 108 k-points, spin-polarised): 15 s on 16 vCPUs (Intel Xeon).", "r²SCAN relaxation (7 atoms, 6×6×6 k-mesh, spin-polarised, 6 steps): 17 s on 16 vCPUs (Intel Xeon).", "r²SCAN single point with band energies (7 atoms, 6×6×6 k-mesh, bands at 129 k-points, spin-polarised): 9 s on 16 vCPUs (Intel Xeon).", "r²SCAN single point with band energies, 2 runs (7 atoms, 6×6×6 k-mesh, spin-polarised): 22 s (bands at 6 k-points) and 44 s (bands at 25 k-points) on 4 vCPUs (Intel Xeon).", "Together these used 28 vCPU-minutes."]}}